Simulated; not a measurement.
{"formula": "RbSc2Br6", "space_group": "C2/m", "property": "band gap", "method": {"name": "HSE06, without phonons or spin–orbit coupling", "program": "dft", "known_error": "We have no test on such magnets, and in our tests on 44 magnetic insulators of 3d metals HSE06 missed the measured gap by 0.7 eV on average."}, "notes": ["Whether the gap is direct is judged in the zone of the magnetic cell, which is twice as large as the crystal's primitive cell and folds its bands.", "The remaining notes are on the crystal's structure and ground state.", "r²SCAN+rVV10 can choose the wrong magnetic order, or give one to a crystal that really has none."], "values": {"band_gap_eV": 1.54, "gap_type": "direct", "least_direct_gap_eV": 1.54, "sizes_of_the_largest_moments_within_atomic_spheres_μB": {"Sc": 0.33}}, "structure": {"cell": {"a": 6.831, "b": 11.561, "c": 7.878, "beta": 92.43}, "sites": [["Rb", "2a", 0, 0, 0], ["Sc", "4h", 0, 0.3483, 0.5], ["Br", "4i", 0.3714, 0, 0.7229], ["Br", "8j", 0.1682, 0.1768, 0.3108]], "relaxed_in": "r²SCAN+rVV10", "starting_structure": "a calculated one from the Alexandria database"}, "ground_state": {"method": "r²SCAN+rVV10", "program": "dft", "energy_above_hull_meV_per_atom": 22, "band_gap_eV": 0.75, "magnetic_order": "antiferromagnetic"}, "notes_on_the_results": {"notes": ["The remaining notes are on the crystal's structure and ground state.", "The crystal's relaxation began in space group P-31m with 9 atoms in the primitive cell, and didn't keep that symmetry."]}, "run_times": {"this_property": ["HSE06 single point with band energies (18 atoms, 12 k-points, bands at 8 k-points, spin-polarised): 57 s on 32 vCPUs (Intel Xeon)."]}}